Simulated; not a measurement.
{"formula": "Fe6CoAl", "space_group": "P4/mmm", "property": "magnetic moments under pressure", "method": {"name": "r²SCAN, from cells of slightly less and more volume with the shape and atoms relaxed, at 0 K", "program": "dft", "known_error": "In our tests of r²SCAN on three strongly magnetic metals, the net moment's fall with pressure was within 12% of the measured one in two of them, but three times too small in YFe₂, and in 29 crystals whose d ln m/d ln V was 1 or more, another meta-GGA found no magnetic order in half, and typically differed by a factor of two in the rest."}, "notes": ["Those differ slightly, which adds to the error of any difference between the runs, and can by itself fail a check.", "The remaining notes are on the crystal's structure and ground state.", "r²SCAN puts the magnetic metals Cr, Fe and Co too low in energy beside many of their compounds, so one that has been made can seem unstable, most of all where that element is among its competing phases.", "r²SCAN can give a metal moments that are too large, or that the real one lacks, and can choose the wrong order."], "values": {"log_moment_slope_with_log_volume": 0.57, "hydrostatic_bulk_modulus_GPa": 168}, "structure": {"cell": {"a": 4.067, "c": 5.734}, "sites": [["Fe", "1a", 0, 0, 0], ["Fe", "1d", 0.5, 0.5, 0.5], ["Fe", "4i", 0, 0.5, 0.2605], ["Co", "1b", 0, 0, 0.5], ["Al", "1c", 0.5, 0.5, 0]], "relaxed_in": "r²SCAN", "starting_structure": "a calculated one from the Open Quantum Materials Database"}, "ground_state": {"method": "r²SCAN", "program": "dft", "energy_above_hull_meV_per_atom": 23, "magnetic_order": "ferromagnetic"}, "notes_on_the_results": {"notes": ["With 2% less and more volume (steps of 0.02 in ln V), and the shape and atoms relaxed, in the same magnetic order, the pressure changes by +3.48 and −3.23 GPa, which is a bulk modulus of 168 GPa. Each 1% of volume changes a by 0.34% and c by 0.33%.", "The integral of the spin density's size, which is 2.47 μB per atom, changes by −1.16% when squeezed and by +1.12% when stretched, so d ln m/d ln V is 0.57. The net moment changes by −0.189 and +0.171 μB per formula unit."]}, "run_times": {"this_property": ["r²SCAN relaxation in a fixed cell, 6 runs (8 atoms, 864 k-points, spin-polarised): from 10 s (1 step) to 18 s (3 steps) on 16 vCPUs (AMD EPYC), summing to 84 s.", "r²SCAN relaxation in a fixed cell (8 atoms, 864 k-points, spin-polarised, 3 steps): 53 s on 16 vCPUs (AMD EPYC).", "Together these used 37 vCPU-minutes."]}}